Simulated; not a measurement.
{"what": "Modifying a surface, as before an etch: H replaced by Cl, on diamond(100)-(2×1), with one H on each dimer atom", "coverage": "12 exchanges in the cell, which is 11.9 per nm², or 3/4 for each (1×1) cell of the unreconstructed face", "series": "The coverage changes, through 1, 4, 8, 12 and 16 in the cell.", "method": "Plane-wave PAW DFT in our DFT code, with a smooth cutoff centred on 570 eV, a Γ-centred 3×3 mesh, a dipole correction, and Gaussian smearing of 0.02 eV, extrapolated to zero. Slabs and gases were relaxed in r²SCAN+rVV10. RPBE, rev-vdW-DF2 and HSE06 are single points on the r²SCAN+rVV10 structures and lattice, and of those only rev-vdW-DF2 has dispersion. The cell keeps the untreated lattice, so a modified layer can be strained. Energies have no zero-point, thermal or spin–orbit terms, and none is a barrier. Each slab's energy had a search for lower electronic states, spin-polarised ones included (a lighter one in HSE06). Each gas is the lowest of a few shapes, in each functional's own lowest spin, which needn't be the measured ground state.", "starting_surface": "C₁₂₈H₃₂, over 101.2 Å². The slab was cut from the bulk crystal, with 8 atomic layers and a back of H-ended dimers. The lowest 3 layers and their H are held.", "search": "Basin hopping with short anneals, on the learned potentials PET-MAD-XS and PET-MAD-S (1.6), which have no spin, tried 16,778 structures, with the added atoms on the surface, in its bonds and beneath it. The lowest structures at a lower coverage (repeated at other sites), at a neighbouring coverage (after a further search) and with other added elements were also tried here, first on a learned potential. The surface's own atoms could move, but none was added or lost beyond the exchange, which fixes only the net composition. A structure didn't count if a molecule had come off (but for a hydride that hydrogen bonds hold), if two like added atoms had bonded, if one lay among the held atoms, or if it stood over 6 Å above the starting top. DFT calculated 16 of them and relaxed 2, with PET-MAD-S choosing the optimiser's steps. The lowest in this cell needn't be the real surface's form, nor one that it can reach.", "known_errors": "This kind's check against measurements passed for structures, and missed for energies and levels. In r²SCAN+rVV10, 25 bond lengths of adatoms on metals, Si and Ge were off by a mean 1.3% (0.03 Å), and the commonest site was right in all 30 layers, though for I on Ni(100) the lowest structure was a rebuilt one, and not the measured overlayer. It overbound H, O, Cl and I on metals by a mean 12% of the bond to the free atom (0.41 eV in 14 cases, against a mark of 8%), and by 28% in the four with a halogen. On those 14, rev-vdW-DF2 erred by 12% and RPBE by 5%. They take the lowest calculated coverage, which can be below the measured one. In r²SCAN+rVV10, eight changes of a work function, ionisation energy or electron affinity were off by a mean 38% (0.51 eV, against a mark of 25%), and 11 of 12 measured signs were right. The largest error was 87% (2.6 eV), for O on diamond, where the search found a rebuilt layer that the real surface needn't have. No binding energy was checked on a semiconductor. Against nine measured enthalpies of reactions among main-group gases, the bare electronic energies were off by a mean 2% (0.16 eV) in r²SCAN+rVV10, 8% in RPBE, 5% in rev-vdW-DF2 and 2% in HSE06. Against four of tungsten's fluorides, which also lack spin–orbit coupling, r²SCAN+rVV10 overbound by a mean 7% (0.9 eV). Removal energies haven't been checked against measurements, and aren't etch rates. They can jump by several eV between coverages, with how well the hole heals. Of about 1,600 whose remaining atoms another calculation also reached, a fifth were over 10% lower with the rest in its lowest known form. RPBE's removal energies can be far below the others'. In one test each on Si, TiN and HfO₂, relaxing the slabs in RPBE at its own volume raised them by 1, 5 and 19% (up to 0.65 eV), which closed under a fifth of that difference. A second search, twice as hard and from another seed, ended over 0.05 eV a cell above or below the first in 3 of 78 plain overlayers, and in 33 of 76 rebuilt layers. Those 33 differed by a median 3% of the mean reaction energy (0.04 eV), and four by over 10%. On the same structures and one k-point, VASP differed from our DFT code by a mean 0.7% in both 173 reaction energies (0.01 eV) and 100 removal energies (0.03 eV).", "lowest_structure_in_r²SCAN+rVV10": "The added atoms lie on the surface, and break none of its back bonds.", "reaction_energies_eV (negative is downhill)": [{"reaction": "H(surface) + HCl(g) → Cl(surface) + H₂(g)", "mean_from_the_starting_surface": {"r²SCAN+rVV10": 1.5, "RPBE": 1.97, "rev-vdW-DF2": 1.4, "HSE06": 1.81}, "methods_on_its_sign": "they agree", "mean_from_8_to_12_in_the_cell": {"r²SCAN+rVV10": 3.04, "RPBE": 3.59, "rev-vdW-DF2": 2.88, "HSE06": 3.35}}, {"reaction": "H(surface) + 1/2 Cl₂(g) → Cl(surface) + 1/2 H₂(g)", "mean_from_the_starting_surface": {"r²SCAN+rVV10": 0.54, "RPBE": 1.06, "rev-vdW-DF2": 0.54, "HSE06": 0.83}, "methods_on_its_sign": "they agree"}], "taking_off_an_atom": {"about": "The energy to take one atom of the surface into the gas, alone or with ligands from within 5 Å. PET-MAD-S ranked up to 12 unlike atoms that have enough within that reach, mostly with only their own and the nearest others, and DFT relaxed what the easiest of those left behind. That had no further search, so each value is an upper bound on its reaction's energy in this cell. A lone atom was taken from a modified site. Bonds and moves are net changes, since a like atom can drop into the hole. Only these products were tried.", "from_this_surface": [{"leaves_as": "CCl(g)", "its_unpaired_electrons_in_r²SCAN+rVV10": 1, "energy_eV": {"r²SCAN+rVV10": 7.0, "RPBE": 5.52, "rev-vdW-DF2": 7.03, "HSE06": 7.15}, "methods_on_the_sign": "they agree", "bonds_cut": {"C–C": 3}, "its_ligands": "It had 1 of its 1 ligand already.", "atoms_tried": 10, "largest_move_of_the_rest_Å": 0.66}, {"leaves_as": "CCl₂(g)", "its_unpaired_electrons_in_r²SCAN+rVV10": 0, "energy_eV": {"r²SCAN+rVV10": 5.73, "RPBE": 3.45, "rev-vdW-DF2": 5.4, "HSE06": 5.48}, "methods_on_the_sign": "they agree", "bonds_cut": {"C–C": 3, "C–H": 1, "C–Cl": 2}, "net_bonds_gained_by_the_rest": {"C–H": 1, "C–Cl": 1}, "its_ligands": "It had none of its 2 ligands, and took 2 from other atoms.", "atoms_tried": 12, "largest_move_of_the_rest_Å": 1.21}, {"leaves_as": "CCl₄(g)", "its_unpaired_electrons_in_r²SCAN+rVV10": 0, "energy_eV": {"r²SCAN+rVV10": 3.16, "RPBE": 0.28, "rev-vdW-DF2": 3.57, "HSE06": 2.7}, "methods_on_the_sign": "they agree", "bonds_cut": {"C–C": 3, "C–Cl": 3}, "its_ligands": "It had 1 of its 4 ligands, and took 3 from other atoms.", "atoms_tried": 12, "largest_move_of_the_rest_Å": 0.78}], "from_the_starting_surface": [{"leaves_as": "CH(g)", "its_unpaired_electrons_in_r²SCAN+rVV10": 1, "energy_eV": {"r²SCAN+rVV10": 10.74, "RPBE": 10.02, "rev-vdW-DF2": 10.79, "HSE06": 11.13}, "methods_on_the_sign": "they agree", "bonds_cut": {"C–C": 3}, "its_ligands": "It had 1 of its 1 ligand already.", "atoms_tried": 3, "largest_move_of_the_rest_Å": 0.38}]}, "the_modified_layer": {"about": "All in r²SCAN+rVV10, as means over each group. For the surface's own atoms, two numbers are the values before and after the modification. Bonds are judged by distance. A back bond joins two of the starting surface's atoms, other than H and terminal groups, and counts as broken once it's 25% longer or another atom has gone into it. ICOHP (more negative for a stronger covalent bond, and not a bond energy) and the bond order ICOBI come from our DFT code's own, still provisional projection, and compare only between bonds of the same elements. Bader's charges are left out where their basins are in doubt. Löwdin's depend on the projection, and show only trends.", "added_atoms": [{"atoms": "12 Cl, bonded to 1 C", "height_over_those_Å": 1.68, "Bader_charge_e": -0.2, "Löwdin_charge_e": 0.02, "Cl–C": {"length_Å": 1.767, "range_Å": [1.74, 1.8], "ICOHP_eV": -8.56, "ICOBI": 0.99}}], "lowest_and_highest_added_atom_over_the_starting_top_Å": [0.56, 0.85], "mean_distance_to_the_nearest_like_added_atom_Å": {"Cl": 2.83}, "the_surface's_atoms": [{"atoms": "12 C, bonded to 1 Cl of the added atoms", "rise_Å": 0.02, "Bader_charge_e": [0.01, 0.13], "change_of_Löwdin_charge_e": 0.16, "back_bonds_an_atom": {"before": 3.0, "kept": 3.0}, "kept_back_bonds": {"to": "C", "length_Å": [1.566, 1.574], "ICOHP_eV": [-10.07, -9.92], "ICOBI": [0.961, 0.932]}}], "broken_back_bonds_in_the_cell": 0}, "levels_eV": {"about": "The edges are the highest filled and lowest empty levels on the mesh, from the vacuum over the top face. The whole slab's are often states of its untreated back, so the upper half's take only levels with a third or more of their weight above about the starting slab's middle, and can jump by 1 eV or more as a level crosses that share. They are a thin slab's, which may be surface states, and aren't the bulk's ionisation energy or electron affinity.", "edges": {"r²SCAN+rVV10": {"before": {"whole_slab": [-4.39, -0.44], "upper_half": [-4.39, -0.44]}, "after": {"whole_slab": [-5.87, -2.85], "upper_half": [-5.87, -1.81]}}, "HSE06": {"before": {"whole_slab": [-4.87, -0.55], "upper_half": [-4.87, -0.55]}, "after": {"whole_slab": [-6.44, -3.02], "upper_half": [-6.44, -1.44]}}}, "rise_of_the_vacuum_level_over_the_held_atoms'_potential": {"r²SCAN+rVV10": 2.42, "RPBE": 2.29, "rev-vdW-DF2": 2.25, "HSE06": 2.47}}, "other_structures": {"others_that_r²SCAN+rVV10_relaxed_to_within_0.01_to_0.2_eV_a_cell": 0, "some_with_other_sites_or_bonds (which needn't be the next lowest)": [{"r²SCAN+rVV10_energy_above_this_one_eV_a_cell": 1.71, "added_atoms": "12 Cl bonded to 1 C. Broken bonds of the surface's own: 32. New ones: 16."}]}, "structure": {"about": "Relaxed in r²SCAN+rVV10, in Cartesian Å, and without its 80 deepest atoms.", "cell": [[10.062, 0.0, 0.0], [0.0, 10.062, 0.0], [0.0, 0.0, 28.0]], "added": ["Cl 5.08 8.35 10.98", "Cl 2.47 3.32 10.98", "Cl 0.05 6.73 10.96", "Cl 7.49 1.70 10.96", "Cl 5.24 3.98 10.77", "Cl 2.31 9.01 10.77", "Cl 7.84 8.97 10.74", "Cl 9.77 3.94 10.74", "Cl 7.34 6.08 10.73", "Cl 0.21 1.05 10.73", "Cl 2.81 6.09 10.69", "Cl 4.74 1.06 10.69"], "others": ["H 7.54 3.87 10.00", "H 0.01 8.90 10.00", "H 5.04 6.20 9.97", "H 2.51 1.17 9.97", "C 2.50 3.23 9.18", "C 5.04 8.27 9.18", "C 7.53 1.83 9.16", "C 0.01 6.86 9.16", "C 7.59 8.36 9.13", "C 10.02 3.33 9.13", "C 5.05 3.37 9.12", "C 2.50 8.40 9.12", "C 2.56 6.76 9.11", "C 4.99 1.73 9.11", "C 7.53 6.72 9.10", "C 0.02 1.69 9.10", "C 7.54 3.41 9.03", "C 0.01 8.44 9.03", "C 5.04 6.69 9.01", "C 2.51 1.66 9.01", "C 6.30 8.73 8.37", "C 1.25 3.70 8.37", "C 3.76 3.72 8.36", "C 3.78 8.75 8.36", "C 6.28 1.37 8.34", "C 1.27 6.40 8.34", "C 8.81 6.39 8.34", "C 8.79 1.35 8.34", "C 8.81 8.74 8.27", "C 8.80 3.70 8.27", "C 6.28 3.72 8.27", "C 1.26 8.75 8.27", "C 6.29 6.38 8.24", "C 1.25 1.35 8.24", "C 3.78 6.40 8.24", "C 3.77 1.37 8.24", "C 1.26 5.04 7.54", "C 6.29 0.01 7.54", "C 8.82 5.04 7.49", "C 3.76 5.04 7.49", "C 8.79 0.01 7.49", "C 3.79 0.01 7.49", "C 6.29 5.04 7.46", "C 1.26 0.01 7.46", "C 6.30 7.59 7.31", "C 1.24 2.56 7.31", "C 6.28 2.55 7.31", "C 1.27 7.58 7.31", "C 3.77 7.60 7.31", "C 3.77 2.57 7.31", "C 8.80 7.57 7.31", "C 8.80 2.54 7.31", "C 0.01 5.04 6.58", "C 7.54 0.01 6.58", "C 2.51 5.04 6.58", "C 5.04 0.01 6.58", "C 5.03 5.04 6.56", "C 7.55 5.04 6.56", "C 10.06 0.01 6.56", "C 2.52 0.01 6.56", "C 7.54 2.54 6.46", "C 0.00 7.57 6.46", "C 5.04 7.60 6.46", "C 2.51 2.57 6.46", "C 7.55 7.58 6.45", "C 10.06 2.55 6.45", "C 5.03 2.56 6.45", "C 2.52 7.59 6.45"]}, "run_times": ["r²SCAN+rVV10 relaxation of the starting surface in our DFT code, with other functionals' single points (160 atoms): 915 s on 16 vCPUs (Intel Xeon).", "r²SCAN+rVV10 relaxations of a gas in our DFT code, with other functionals' single points, 7 runs (2 to 5 atoms): 29 to 1,543 s each on 8 vCPUs (AMD EPYC, Intel Xeon).", "relaxations with the treatment undone, on the learned potential PET-MAD-S (1.6): 128 s on 16 vCPUs (Intel Xeon 6975P-C).", "r²SCAN+rVV10 relaxations of the surfaces that products leave behind, in our DFT code, with other functionals' single points, 2 runs (158 atoms): 6,052 to 18,333 s each on 16 vCPUs (Intel Xeon).", "HSE06 single points in our DFT code, from r²SCAN+rVV10's states, 2 runs (158 atoms): 101 to 147 s each on one H100.", "a look for atoms to remove, on the learned potential PET-MAD-S (1.6), 2 runs: 74 to 94 s each on 16 vCPUs (AMD EPYC 9755, Intel Xeon).", "basin hopping on the learned potentials PET-MAD-XS and PET-MAD-S (1.6), 4 runs (160 atoms): 4,505 to 11,052 s each on 16 vCPUs (AMD EPYC, Intel Xeon).", "r²SCAN+rVV10 relaxations of a coverage's candidates in our DFT code, with other functionals' single points (160 atoms): 4,520 s on 16 vCPUs (Intel Xeon).", "relaxations with a learned potential, and not DFT, 3 runs (160 atoms): 1 to 3 s each on one shared H100."]}